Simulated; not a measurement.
{"formula": "Mg2HfTiN4", "space_group": "P2/m", "property": "refractive index and optical absorption", "method": {"name": "r²SCAN by independent particles, moved to HSE06's gap, without excitons, local fields, phonons or spin–orbit coupling", "program": "dft", "known_error": "In our tests on 54 crystals with direct gaps over 1.2 eV, it missed the refractive index measured below the gap by 3% on average, while Abbe numbers were about a quarter too high, and absorption near the edge was often only half the measured."}, "notes": ["The onsets share the error of HSE06's gap. In our tests on 150 semiconductors to which it gave 1 to 4 eV, HSE06 missed the measured gap by 0.3 eV on average, and was up to about 1 eV too narrow in ionic ones."], "caution": "Some of these results are doubtful; see the notes after them.", "structure": {"cell": {"a": 5.363, "b": 3.103, "c": 5.36, "beta": 109.45}, "sites": [["Mg", "1a", 0, 0, 0], ["Mg", "1e", 0.5, 0.5, 0], ["Hf", "1f", 0, 0.5, 0.5], ["Ti", "1g", 0.5, 0, 0.5], ["N", "2m", 0.2532, 0, 0.7356], ["N", "2n", 0.2639, 0.5, 0.2685]], "relaxed_in": "r²SCAN", "starting_structure": "a calculated one from the Alexandria database"}, "values": {"refractive_index_at_long_wavelengths": 2.83, "electronic_permittivity": 8.02, "refractive_index_at_589_nm": 3.15, "refractive_index_at_589_nm_by_polarisation": {"perpendicular to the ab plane": 2.84, "along a": 3.29, "along b": 3.29}, "birefringence_at_long_wavelengths": 0.319, "birefringence_at_589_nm": 0.45, "abbe_number": null, "onset_of_direct_absorption_at_1_per_μm_eV": 2.49, "onset_above_band_gap_eV": 0.92, "onset_of_direct_absorption_at_10_per_μm_eV": 2.98, "direct_absorption_at_589_nm_per_μm": 0.55, "efficiency_of_an_ideal_solar_cell_0.5_μm_thick_by_direct_absorption_percent": 13.9}, "ground_state": {"method": "r²SCAN", "program": "dft", "energy_above_hull_meV_per_atom": 30, "magnetic_order": "none"}, "notes_on_the_results": {"notes": ["Every transition is moved up by 0.66 eV, which makes the least direct gap 1.56 eV, as in HSE06. That is also its band gap.", "The transition across r²SCAN's least direct gap, at Γ, is weak: its Kane energy 2|p|²/m is 0.10 eV, as a mean over polarisations. That is summed over the 2 transitions within about 0.03 eV of the lowest. The first transition at that point whose mean Kane energy is 1 eV or more lies 1.25 eV higher.", "Direct absorption that is under 1 per μm, but can still matter in a thick piece, begins at the least direct gap of 1.56 eV.", "Some polarisation reaches 1 per μm at 2.17 eV, and at 2.89 eV all of them do, a spread of 0.72 eV. The first polarisation lies along b and the last perpendicular to the ab plane, 90° apart.", "Up to 9 eV, the mean ε₂, smoothed, has peaks of 15 at 3.5 eV and 8.5 at 7.0 eV.", "Light of 589 nm lies above the direct gap, so the index there is the real part of a complex one, which we haven't tested and which can change fast with the wavelength. The mean index rises by 0.3442 from 656 to 486 nm, for an Abbe number of 6.2, which doesn't count, since the crystal absorbs at or near those wavelengths.", "Sunlight (AM1.5G) offers 26.9 mA/cm² above the band gap of 1.56 eV, of which a film 500 nm thick on a mirror, with no reflection at its front, absorbs 12.2. With only the radiative loss of a perfect absorber with that gap, a film's efficiency would be 13.9%.", "The remaining notes are on the crystal's structure and ground state.", "At its size, the gap in r²SCAN is typically 20 to 40% too narrow, by our tests, and can be under half the real one."]}, "run_times": {"this_property": ["HSE06 single point with band energies (8 atoms, 180 k-points, bands at 4 k-points): 15 s on 16 vCPUs (AMD EPYC).", "r²SCAN single point with independent-particle optics, 2 runs (8 atoms, 384 k-points): 19 s (1 k-point for the optics, 21 empty bands) and 5.2 min (31 empty bands) on 4 vCPUs (AMD EPYC).", "Together these used 26 vCPU-minutes."]}}